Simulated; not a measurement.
{"formula": "TbNiSi2", "space_group": "Cmcm", "property": "orbital make-up of the electronic states", "method": {"name": "r²SCAN, with Löwdin's projections of the states", "program": "our DFT code", "known_error": "In our tests on 61 crystals, our DFT code and VASP agreed within 0.05 eV on a centre and 1 point on a share nine times in ten, but another choice of orbitals often changes a share by 10 to 60% of itself, and typically moves a centre by 0.1 eV, or by 0.3 for an early metal's d and 0.7 for a metal's p."}, "notes": ["Our DFT code projects the states on free atoms' orbitals, made orthogonal by Löwdin's method, and our own script averages over energy, so counts and shares are approximate.", "A shell's centre is the mean energy of the middle 80% of its filled states, over all its element's atoms, and its marks are the means around their 10% and 90% points. Its count includes its share of the bonds, so a formally empty shell has one too.", "Energies are from the Fermi level, and states are counted down to −12 eV, or −17 for Tb 5d and Si 3p. A shell may have gaps between its marks, so its centre is a mean and needn't be a level. Weight in a distant band can pull a mark far out, and the centre too.", "Densities of states are of both spins, and are converged to about 5%, except beside narrow peaks and in dips. Those at the Fermi level are averaged over about 0.1 eV, so beside a steep edge they take in its tail.", "The rest of the states lies in shells that aren't named, such as most elements' outer s, or in no orbital, as between the atoms. Most metals' empty p shells aren't projected on, so their neighbours' counts and shares take in part of that weight.", "The d shell of Tb is wide enough to take in part of the neighbours' states, so its weight in the filled states and at the Fermi level can be too high.", "The remaining notes are on the crystal's structure and ground state.", "Tb is calculated as trivalent, with its 4f electrons held in the core, so their moment and levels are left out. Its PAW file is pslibrary's, regenerated with an added f projector that was set by agreement with VASP."], "structure": {"cell": {"a": 3.998, "b": 16.308, "c": 3.968}, "sites": [["Tb", "4c", 0, 0.1064, 0.25], ["Ni", "4c", 0, 0.3215, 0.25], ["Si", "4c", 0, 0.4597, 0.25], ["Si", "4c", 0, 0.7498, 0.25]], "relaxed_in": "r²SCAN", "starting_structure": "a measured one from the Crystallography Open Database"}, "values": {"filled_shells": {"Tb 5d": {"electrons_per_atom": 2.4, "centre_eV": -2.96, "lower_mark_eV": -8.3, "upper_mark_eV": -0.5}, "Ni 3d": {"electrons_per_atom": 8.9, "centre_eV": -2.68, "lower_mark_eV": -4.2, "upper_mark_eV": -1.4}, "Si 3p": {"electrons_per_atom": 2.9, "centre_eV": -3.78, "lower_mark_eV": -7.7, "upper_mark_eV": -1.1}}, "states_at_the_fermi_level_per_eV_per_atom": 0.35, "mean_states_per_eV_per_atom_in_ranges_from_the_fermi_level": {"−1.5 to 0 eV": 0.49, "−0.3 to 0 eV": 0.37, "0 to 0.3 eV": 0.33, "0 to 1.5 eV": 0.26}, "shares_at_the_fermi_level_percent": {"Tb 5d": 35, "Si 3p": 28, "Ni 3d": 24, "the rest": 13}, "states_at_the_fermi_level_per_eV_per_atom_of_its_element": {"Tb 5d": 0.49, "Ni 3d": 0.33, "Si 3p": 0.19}}, "ground_state": {"method": "r²SCAN", "program": "our DFT code", "energy_above_hull_meV_per_atom": 0, "magnetic_order_without_4f_moments": "none"}, "notes_on_the_results": {"notes": ["Within 1.5 eV of the Fermi level the density of states, per eV and atom and averaged over about 0.1 eV, is highest (0.70) at −1.40 eV. Within 1.5 eV of the Fermi level it is lowest (0.17) at +0.65 eV."]}, "run_times": {"this_property": ["Our DFT code, r²SCAN single point with density of states (8 atoms, 9×9×9 k-mesh, 17×17×17 k-mesh for the density of states): 30 s on 16 vCPUs (AMD EPYC)."]}}